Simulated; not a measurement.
{"step": "CpH* → (Cp)* + H*", "abbreviations": {"CpH": "cyclopentadiene, C5H6", "Cp": "cyclopentadienyl, C5H5"}, "face": "Al₃Sc(111)", "about": "Part of a network of reactions for the thermal atomic layer deposition of Al3Sc on itself. The slab was cut from the crystal at rev-vdW-DF2's lattice (a = 4.094 Å), and is 7.3 Å thick, with its lowest 50% of atoms held and Al and Sc outermost. In rev-vdW-DF2 it had the lowest surface energy of 9 endings of 5 low-index faces that aren't polar, each in its smallest cell, at chemical potentials midway between those of the film's equilibria with its two neighbouring solids. In rev-vdW-DF2's tests of this slab with Cl, CO and an adatom, a finer k-mesh than the energies' moved an energy of adsorption by up to 0.03 eV (2.3%), a wider cell (where the site was the same) by 0.04 eV (2.8%), and more held layers by 0.11 eV (7.6%), where the percentages are of those energies' mean size.", "method": "Plane-wave PAW DFT in our DFT code. rev-vdW-DF2 made the structures and vibrations, from starts that learned potentials proposed, and r²SCAN+rVV10, optB88-vdW and RPBE are single points on those structures. optB88-vdW is close kin to rev-vdW-DF2, so their agreement shows little, and RPBE has no dispersion, so it binds large fragments too weakly. A star marks what is adsorbed. Each fragment is alone in its cell on a clean face, where a film that grows is crowded and rough. Energies are electronic, with no zero-point energy unless they say so. The slab is Al48Sc16, with its lowest 32 atoms held, in a cell of 1.16 nm² by 25 Å, with a dipole correction. Its k-mesh is 2×2 shifted for structures and 3×3 shifted for energies, which are extrapolated from a Gaussian smearing of 0.2 eV. Each energy had a search for lower electronic states. rev-vdW-DF2's also tested for a magnet, and the other methods have spin only where it found one. Wavenumbers are with the slab held still, so by the reduced mass the stretch of a bond to one of its atoms is too low, by up to about half where that atom is much the lighter. Reactants and products are each at their lowest found, and apart, from runs that aren't among those timed here. Free molecules and solids were relaxed in rev-vdW-DF2 too, in cells and meshes of their own, and each method has one cutoff for them and the slab. Atoms count as bonded within 1.22 times the sum of their covalent radii plus 0.1 Å, and hollows of different stacking aren't told apart.", "search": "The learned potential PET-MAD began 18 scans and 40 guesses with the bonds half made, and refined the lowest, which it also tried at 24 other places. Another learned potential climbed from 32 copies of the lowest tops. DFT tried 3 of the lowest paths, and a lower one may exist. Moves between sites and conformers are taken to be faster than the step. One calculator jumped between all these structures, which is the likely cause of any warning on its trajectory's energy.", "known_errors": ["Against 15 barriers of small molecules on Ru, Rh, Ir and NiAl, derived from measurements (three are those of functionals that match molecular beams, one of them RPBE), the mean absolute error was 0.41 eV (46% of the mean size) in rev-vdW-DF2, 0.50 (55%) in r²SCAN+rVV10, 0.35 (39%) in optB88-vdW and 0.16 (18%) in RPBE. On average rev-vdW-DF2 put the 7 from the gas 0.56 eV (77%) too low, the 5 splittings on the surface 0.29 eV (31%) too low and the 3 recombinations 0.28 eV (22%) too high. In rev-vdW-DF2, 29 differences between them of over 0.2 eV (0.87 on average) were 58% off, and 86% had the right sign. So rev-vdW-DF2 missed our pass mark (0.2 eV and 25%, with differences under 50% off and 85% right in sign). RPBE met it. Trends between faces are barely tested. No measured case had a halogen, a precursor or a large ligand, or was on Mo or a silicide.", "A random 162 steps were searched again on PET-MAD alone, about three times as hard and from another seed. In rev-vdW-DF2 its top was over 0.1 eV lower (about 14% of a typical barrier) in 24, and that much higher in 11. Only 10 of the lower ones were converged saddles that lead to the products, and those were at most 0.5 eV lower.", "As a test of the program alone, VASP made r²SCAN+rVV10 single points on the same structures for 1099 steps of smaller fragments without spin. Its barriers differed from our DFT code's by a mean 0.004 eV (0.6% of their mean size), and by at most 0.03."], "outcome": "The top is a saddle that was converged on DFT's forces, with a negative curvature along its mode. DFT relaxations from its two sides gave the structures before and after it. Those could stop at 0.05 eV/Å, so either may be a shelf and no true minimum.", "top_above_the_reactants_eV": {"rev-vdW-DF2": 0.33, "r²SCAN+rVV10": 0.33, "optB88-vdW": 0.38, "RPBE": 0.42, "range": "0.09 eV, 25% of their mean size (0.05 eV without RPBE)"}, "top_above_the_free_molecule_eV": {"rev-vdW-DF2": -0.9, "r²SCAN+rVV10": -0.98, "optB88-vdW": -0.82, "RPBE": 0.3, "range": "1.28 eV, 171% of their mean size (0.16 eV without RPBE)", "signs": "differ, but only by RPBE's"}, "reaction_energy_eV": {"rev-vdW-DF2": -0.85, "r²SCAN+rVV10": -0.86, "optB88-vdW": -0.89, "RPBE": -0.85, "range": "0.04 eV, 5% of their mean size (0.04 eV without RPBE)", "signs": "agree"}, "rates": {"about": "By transition-state theory, at kT/h over the highest in free energy of the top and the two sides, with no tunnelling, diffusion or count of equivalent paths. Where two fragments meet, a constant is per site, and is to be multiplied by both coverages. The adsorbate's atoms vibrate harmonically on a rigid slab, with imaginary modes and those under 50 cm⁻¹ raised to that, which understates the entropy of what is loosely bound.", "°C": [200, 300, 400], "forward": {"rev-vdW-DF2_zero_point_change_to_the_top_eV": -0.17, "rev-vdW-DF2_prefactor_over_the_top_at_300_°C_per_s": "7.4e+12", "log10_rate_constant_per_s": {"rev-vdW-DF2": [11.1, 11.5, 11.7], "r²SCAN+rVV10": [11.2, 11.5, 11.8], "optB88-vdW": [10.6, 11.0, 11.4], "RPBE": [10.2, 10.7, 11.1], "range": [1.0, 0.8, 0.7], "range_without_RPBE": [0.6, 0.5, 0.4]}}, "backward": {"rev-vdW-DF2_zero_point_change_to_the_top_eV": -0.06, "rev-vdW-DF2_prefactor_over_the_top_at_300_°C_per_s": "2.0e+12", "log10_rate_constant_per_s": {"rev-vdW-DF2": [0.2, 2.4, 3.9], "r²SCAN+rVV10": [0.2, 2.4, 3.9], "optB88-vdW": [-0.6, 1.7, 3.3], "RPBE": [-0.6, 1.7, 3.3], "range": [0.8, 0.7, 0.6], "range_without_RPBE": [0.8, 0.7, 0.6]}}, "from_the_gas": {"about": "Of an ideal gas that is trapped at every collision, and then either leaves or takes this step, on 15 sites a nm².", "collisions_per_site_and_s_at_10_Pa": [9900.0, 9000.0, 8300.0], "log10_chance_per_collision": {"rev-vdW-DF2": [0.0, 0.0, 0.0], "r²SCAN+rVV10": [0.0, 0.0, 0.0], "optB88-vdW": [0.0, 0.0, 0.0], "RPBE": [-6.9, -6.4, -6.1], "range": [6.9, 6.4, 6.1], "range_without_RPBE": [0.0, 0.0, 0.0]}}}, "in_rev-vdW-DF2": {"apart": {"CpH*": "C to 1 Sc (×2); C to 1 Al and 1 Sc (×2)", "(Cp)*": "C to 1 Sc (×5)", "H*": "H to 2 Al and 1 Sc"}, "along_the_path": {"before": {"eV_against_the_top_on_the_structures_mesh": -0.13, "parting_C7–H8_Å": 1.15, "bonded": "C to 1 Al and 1 Sc (×2); C to 1 Sc (×3); H to 1 Sc"}, "top": {"eV_against_the_top_on_the_structures_mesh": 0.0, "parting_C7–H8_Å": 1.44, "bonded": "C to 1 Al and 1 Sc (×2); C to 1 Sc (×3); H to 1 Al and 1 Sc"}, "after": {"eV_against_the_top_on_the_structures_mesh": -0.82, "parting_C7–H8_Å": 2.44, "bonded": "C to 1 Sc (×5); H to 2 Al and 1 Sc"}}, "at_the_top": {"bonds_to_the_slab_Å": {"C1–Al(s)": [2.35], "C1–Sc(s)": [2.48], "C3–Sc(s)": [2.54], "C5–Sc(s)": [2.5], "C7–Sc(s)": [2.4], "H8–Al(s)": [1.98], "H8–Sc(s)": [2.0], "C10–Al(s)": [2.33], "C10–Sc(s)": [2.4]}, "own_bonds_Å": {"C1–C3": 1.45, "C3–C5": 1.4, "C5–C7": 1.46, "C1–C10": 1.49, "C7–C10": 1.49}, "bader_charge_e": -1.41, "bader_charges_e": {"C1": -0.44, "C3": -0.13, "C5": -0.13, "C7": -0.1, "C10": -0.47}, "work_function_eV": {"clean": 4.43, "with_it": 3.79}, "d_band_centre_of_the_bonded_atoms_when_clean_eV": 1.95, "largest_move_of_a_slab_atom_Å": 0.42, "wavenumbers_cm-1": "877i 99 114 120 212 273 338 540 565 675 704 733 792 813 851 855 912 941 1008 1017 1061 1096 1200 1209 1278 1345 1382 1421 3022 3032 3045 3103 3130", "structure_Å": "C1 0.00 0.00 1.96; H2 0.48 -0.92 2.30; C3 0.52 1.28 2.37; H4 1.58 1.50 2.53; C5 -0.52 2.18 2.61; H6 -0.41 3.21 2.93; C7 -1.79 1.52 2.36; H8 -2.39 2.13 1.20; H9 -2.69 1.76 2.94; C10 -1.48 0.11 1.97; H11 -2.08 -0.68 2.43; Sc(s) -0.76 1.56 0.19; Al(s) 0.84 -0.84 -0.07; Al(s) -3.74 1.72 -0.20; Al(s) -2.31 -0.84 0.01"}}, "notes": ["No barrier was sought between the gas and its adsorbed state."], "run_times": ["a search for a fragment's poses with the learned potential PET-MAD (75 atoms): 837 s on 16 vCPUs (AMD EPYC).", "a search for a step's saddles with the learned potential PET-MAD (75 atoms): 1,470 s on 16 vCPUs (AMD EPYC).", "rev-vdW-DF2 search for a saddle and its ends in our DFT code, with the learned potential PET-MAD choosing the steps, 2 runs (75 atoms): 450 to 463 s each on 16 vCPUs (AMD EPYC, Intel Xeon).", "rev-vdW-DF2 relaxation of a slab in our DFT code (64 atoms): 17 s on 16 vCPUs (AMD EPYC).", "rev-vdW-DF2 single point on a slab in our DFT code, with a search for lower electronic states, 3 runs (64 to 75 atoms): 14 to 182 s each on 16 vCPUs (AMD EPYC).", "r²SCAN+rVV10 single point on a slab in our DFT code, with a search for lower electronic states, 2 runs (64 to 75 atoms): 59 to 106 s each on 16 vCPUs (AMD EPYC).", "optB88-vdW single point on a slab in our DFT code, with a search for lower electronic states, 2 runs (64 to 75 atoms): 23 to 51 s each on 16 vCPUs (AMD EPYC).", "RPBE single point on a slab in our DFT code, with a search for lower electronic states, 2 runs (64 to 75 atoms): 12 to 36 s each on 16 vCPUs (AMD EPYC).", "searches for saddles and their ends with a learned potential, and not DFT (75 atoms): 17 s on one shared H100.", "rev-vdW-DF2 force constants of an adsorbate by finite differences in our DFT code, 2 runs (75 atoms): 297 to 342 s each on 16 vCPUs (AMD EPYC)."]}